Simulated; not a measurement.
{"formula": "CH2HgN5", "space_group": "P2_1/c", "property": "electric field gradients and quadrupole couplings", "method": {"name": "r²SCAN+rVV10", "program": "dft", "known_error": "These runs use's own PAW data, which differ from the ground state's."}, "notes": ["The gradients are for atoms at rest. Vzz is the tensor's principal value of largest size. A coupling is the size of eQVzz/h, for the isotope's tabulated quadrupole moment Q (Stone, IAEA, INDC(NDS)-0833, 2021). A site's number counts its element's sites in the structure's order.", "Spin–orbit coupling is left out, which can move the gradients at and beside Hg. In our tests it moved some heavy elements' by next to nothing, and Bi's in Bi₂Se₃ by over half.", "We haven't compared a gradient at Hg with measurement, so the known error doesn't cover it.", "Our tests had no ²H, and no ¹⁴N in a molecule. Where water or a CH₃, NH₃ or NH₄ group turns, a measured coupling is an average, and can be far smaller.", "The remaining notes are on the crystal's structure and ground state.", "The gap in r²SCAN+rVV10 is typically 20 to 30% too narrow, by our tests."], "structure": {"cell": {"a": 5.073, "b": 13.016, "c": 6.613, "beta": 104.12}, "sites": [["Hg", "4e", 0.0498, 0.0948, 0.031], ["C", "4e", 0.4349, 0.7218, 0.2381], ["N", "4e", 0.2422, 0.1726, 0.6271], ["N", "4e", 0.3063, 0.2265, 0.1504], ["N", "4e", 0.2864, 0.6347, 0.1874], ["N", "4e", 0.3406, 0.6828, 0.6942], ["N", "4e", 0.4519, 0.1193, 0.7199], ["H", "4e", 0.1215, 0.6406, 0.0631], ["H", "4e", 0.3904, 0.5675, 0.1956]], "relaxed_in": "r²SCAN+rVV10", "starting_structure": "a measured one from the Crystallography Open Database"}, "values": {"sites": {"Hg": {"Vzz_1e21_V_per_m2": -53.9, "asymmetry": 0.65, "Vzz_axis": "at 19° to its shortest bond (to N)", "isotope": "201Hg", "quadrupole_coupling_size_MHz": 504, "highest_NQR_line_MHz": 269}, "C": {"Vzz_1e21_V_per_m2": 1.72, "asymmetry": 0.33}, "N1": {"Vzz_1e21_V_per_m2": -8.32, "asymmetry": 0.7, "isotope": "14N", "quadrupole_coupling_size_MHz": 4.11, "highest_NQR_line_MHz": 3.8}, "N2": {"Vzz_1e21_V_per_m2": 5.95, "asymmetry": 0.04, "isotope": "14N", "quadrupole_coupling_size_MHz": 2.94, "highest_NQR_line_MHz": 2.23}, "N3": {"Vzz_1e21_V_per_m2": -8.03, "asymmetry": 0.43, "isotope": "14N", "quadrupole_coupling_size_MHz": 3.97, "highest_NQR_line_MHz": 3.4}, "N4": {"Vzz_1e21_V_per_m2": 6.48, "asymmetry": 0.71, "isotope": "14N", "quadrupole_coupling_size_MHz": 3.2, "highest_NQR_line_MHz": 2.97}, "N5": {"Vzz_1e21_V_per_m2": -8.89, "asymmetry": 0.48, "isotope": "14N", "quadrupole_coupling_size_MHz": 4.39, "highest_NQR_line_MHz": 3.82}, "H1": {"Vzz_1e21_V_per_m2": 2.91, "asymmetry": 0.21, "isotope": "2H", "quadrupole_coupling_size_MHz": 0.201, "highest_NQR_line_MHz": 0.161}, "H2": {"Vzz_1e21_V_per_m2": 3.3, "asymmetry": 0.18, "isotope": "2H", "quadrupole_coupling_size_MHz": 0.228, "highest_NQR_line_MHz": 0.181}}}, "ground_state": {"method": "r²SCAN+rVV10", "program": "dft", "energy_above_hull_meV_per_atom": 256, "magnetic_order": "none"}, "run_times": {"this_property": ["r²SCAN+rVV10 single point with electric field gradients (36 atoms, 100 k-points): 38 s on 4 vCPUs (Intel Xeon)."]}}